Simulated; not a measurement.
{"formula": "Sn3O4", "space_group": "P2_1/c", "property": "point defect", "of": {"defect": "O vacancy", "site": ["O", "4e", 0.2313, 0.6802, 0.5028]}, "method": {"name": "r²SCAN+rVV10 supercell at one k-point, searched from several starting structures in PBEsol, corrected for its size, and set against HSE06's band edges, with the energies of the states that are stable or nearly so from a larger supercell of 112 atoms", "program": "VASP 6.6.1, with our DFT code for the band edges and the permittivity, and pydefect 0.10.1 for the correction", "known_error": "Seven anion vacancies' levels were 0.6 eV from measured ones on average; formation energies were 0.5 eV off for Schottky and Frenkel pairs, nearly all in halides, and a like calculation of neutral oxygen vacancies was 0.8 eV off; those tests had no larger supercell."}, "notes": ["The remaining notes are on the crystal's structure and ground state.", "The gap in r²SCAN+rVV10 is typically 20 to 30% too narrow, by our tests."], "caution": "Some of these results are doubtful; see the notes after them.", "structure": {"cell": {"a": 8.142, "b": 4.843, "c": 5.751, "beta": 94.85}, "sites": [["Sn", "2a", 0, 0, 0], ["Sn", "4e", 0.3263, 0.0018, 0.7091], ["O", "4e", 0.0965, 0.1975, 0.7245], ["O", "4e", 0.2313, 0.6802, 0.5028]], "relaxed_in": "r²SCAN+rVV10", "starting_structure": "a calculated one from the Materials Cloud three-dimensional crystals database, as copied in the data set Massive Atomic Diversity"}, "values": {"host_band_gap_eV": 2.49, "stable_charges": [2, 1, 0, -1], "further_charges_may_be_stable": true, "transition_levels": [{"charges": "+2/+1", "above_valence_band_eV": 0.75, "below_conduction_band_eV": 1.74}, {"charges": "+1/0", "above_valence_band_eV": 0.85, "below_conduction_band_eV": 1.64}, {"charges": "0/-1", "above_valence_band_eV": 2.13, "below_conduction_band_eV": 0.35}], "formation_energy_with_fermi_level_at_valence_band_top_eV": {"+2": -0.1, "+1": 0.65, "0": 1.49, "-1": 3.63, "-2": 6.25}, "formation_energy_with_fermi_level_in_mid_gap_eV": 1.49, "growth_for_these_energies": {"favours_the_defect": "most", "chemical_potentials_from_elements_at_0_K_eV": {"O": -2.93}, "in_equilibrium_with": ["the phases into which the crystal would decompose, in its place", "elemental Sn"]}, "unpaired_electrons": {"+2": 0, "+1": 1, "0": 0, "-1": 1}, "capture_of_a_carrier": {"charge_before": 1, "captures": "electron", "zero_phonon_line_eV": 1.64, "relaxation_energy_eV": 0.73, "mean_phonon_energy_meV": 37, "huang_rhys_factor": null, "classical_barrier_to_nonradiative_capture_eV": 0.28, "emission_peak_if_radiative_eV": 0.91, "emission_width_at_300_K_eV": 0.49}}, "ground_state": {"method": "r²SCAN+rVV10", "program": "our DFT code", "energy_above_hull_meV_per_atom": 25, "magnetic_order": "none"}, "notes_on_the_results": {"notes": ["Charges from +2 to −2 were calculated, in a supercell of 56 atoms whose images lie 9.7 Å apart. There, at one mean-value k-point, away from Γ, VASP relaxed 30 defect structures with PBEsol, and then, with r²SCAN+rVV10, the best at each charge that the defect held. A relaxation stops, often at its first step in the second functional, once it is predicted to gain under 4 meV more in the first or 8 meV in the second, and that gain is counted. One that runs out of steps may have up to 50 meV left. The size correction (after Kumagai and Oba) uses a static permittivity of 10.6 to 11.9 by axis. Each of two sites of O had its own search through the charges. The numbers here are for the site O2, on which the defect costs least in r²SCAN+rVV10, to within 0.1 eV, in mid-gap.", "Aligned by the mean electrostatic potential, HSE06's valence-band top lies 0.27 eV below r²SCAN+rVV10's, and its conduction-band bottom 0.15 eV above r²SCAN+rVV10's, whose gap is 2.07 eV with the supercell's settings. These values leave out spin–orbit coupling, which hardly changes the ground state's gap. Unless it is said below, a deep level stays put while those edges move, so its depth changes by that edge's shift.", "With r²SCAN+rVV10, VASP also relaxed the states that are stable or nearly so in a larger supercell, of 112 atoms whose images lie 12.7 Å apart, and corrected them likewise. That changed their energies by +0.05 eV at +2, +0.06 eV at +1, +0.04 eV at 0, +0.11 eV at −1 and +0.25 eV at −2. The results include those changes, while the structures, the relaxation that follows a capture and any other state's energy are the first cell's. Counting from the valence-band top, the first cell alone gave (+2/+1) at 0.74 eV; (+1/0) at 0.86 eV; (0/−1) at 2.07 eV; (−1/−2) at 2.48 eV.", "At a charge of 0, its 3 nearest Sn (at first 2.07 to 2.11 Å away) move by up to 0.4 Å inwards. At a charge of −1, with one unpaired electron and 39% of the atoms' spin on one Sn, its 3 nearest Sn (at first 2.07 to 2.11 Å away) move by up to 0.2 Å outwards and 0.5 Å inwards. At a charge of +1, with one unpaired electron and 50% of the atoms' spin on two Sn, its 3 nearest Sn (at first 2.07 to 2.11 Å away) move by up to 0.6 Å outwards and 0.6 Å inwards. At a charge of +2, its 3 nearest Sn (at first 2.07 to 2.11 Å away) move by 0.3 to 0.7 Å outwards.", "These energies put the crystal 25 meV per atom above its competing phases of other formulas, which is within the functional's error, so it is taken as level with them, which narrows the chemical potentials' range or fixes them.", "At a charge of +1 the defect can capture an electron from the conduction-band bottom, which frees 1.64 eV. The atoms then move, by 9.5 amu^½ Å in mass-weighted distance, and give 0.73 eV to phonons, so the emission peaks at 0.91 eV. Of that relaxation, 0.17 eV is the correction for the cell's size, mostly for the ions' polarisation beyond it. The motion and its forces are only those within the cell. By the forces that set off that motion, the phonons' mean energy is 37 meV, and so the Huang–Rhys factor is 20. That makes the band 0.39 eV wide at half its height in the cold, and 0.49 eV at 300 K. The two states' parabolas cross 0.28 eV up, which is the classical barrier to capture without light. Any error in HSE06's gap passes into these energies. Stiff modes rule the phonons' mean energy, and far softer ones the atoms' motion, so that Huang–Rhys factor can't be trusted. In our tests in GaN, this method's emission peaks were 0.15 to 0.9 eV too low.", "The levels on the other site are only for information, and are from r²SCAN+rVV10's energies in the first supercell, counted from HSE06's valence-band top. On O1 it costs 0.32 eV more in mid-gap, and has (+2/0) at 1.03 eV; (0/−1) at 2.42 eV. Another site is within 0.1 eV of the cheapest somewhere in the gap, and its acceptor level may differ from the reported site's by over 0.25 eV, so the real crystal may have both sites' levels.", "O₂ is taken as no richer than at 1000 K and 1 bar, and all else is at 0 K. With the Fermi level less than 0.05 eV above the valence-band top its energy is below zero, so it would form until it had pushed the Fermi level back.", "The charge +1 is stable by only 0.05 eV, which is within this method's error, so it may not be stable at all. An element's sites are numbered in the order in which the structure lists them. HSE06 often makes so wide a gap too narrow, by a few tenths of an eV or, in the widest, by over 2 eV, so levels may lie further from one edge or both than is given, and one just inside the true gap may be missed. The edges' error also passes into the formation energies of charged states, and of those with a shallow or localised carrier."]}, "run_times": {"this_property": ["Our DFT code, r²SCAN single point, 2 runs (14 atoms): 6 s (48 k-points) and 15 s (160 k-points) on 4 vCPUs.", "Our DFT code, r²SCAN single point with band energies, 4 runs (14 atoms): from 7 s (48 k-points, bands at 24 k-points) to 20 s (48 k-points, bands at 97 k-points) on 4 vCPUs, summing to 46 s.", "Our DFT code, HSE06 single point with band energies (14 atoms, 48 k-points, bands at 7 k-points): 1.8 min on 16 vCPUs (AMD EPYC).", "Our DFT code, r²SCAN DFPT Γ-point phonons, permittivity and Born charges with their ground state (14 atoms, 72 k-points, further k-points of its own for the field's response): 45 s on 16 vCPUs (AMD EPYC).", "pydefect, finite-size charge corrections, 37 runs: 2 to 3 s each on 4 vCPUs, summing to 77 s.", "Its runs, timed or not, include those on the perfect crystal, and any on an element, but not those behind its hull of competing phases."]}}